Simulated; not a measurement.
{"formula": "Sn3Bi", "space_group": "Immm", "property": "plasma frequency and Fermi velocity", "method": {"name": "r²SCAN+rVV10", "program": "The DFT code and BoltzTraP2 26.3.1", "known_error": "In our tests on 28 metals, its plasma frequencies missed the measured ones by 13% in the median and were mostly too high, most of all in the magnets Fe and FeSn, at 1.7 and 2.6 times the measured."}, "notes": ["BoltzTraP2 interpolated the bands from 6336 irreducible k-points. The sums over the Fermi surface are at 300 K, without spin–orbit coupling. The plasma frequency is Drude's, unscreened. All electrons are taken to have one mean free path λ, which isn't calculated. Correlations that make electrons heavier are left out."], "structure": {"cell": {"a": 3.27, "b": 5.669, "c": 12.356}, "sites": [["Sn", "2a", 0, 0, 0], ["Sn", "4i", 0, 0, 0.2448], ["Bi", "2c", 0.5, 0.5, 0]], "relaxed_in": "r²SCAN+rVV10", "starting_structure": "a calculated one from the Alexandria database"}, "values": {"plasma_frequency_eV": 8.85, "rms_fermi_velocity_1e5_m_per_s": 13.3, "resistivity_times_mean_free_path_1e-16_ohm_m2": 8.71, "lowest_plasma_frequency_eV": 8.66, "highest_plasma_frequency_eV": 9.03, "resistivity_times_mean_free_path_along_best_axis_1e-16_ohm_m2": 8.03, "resistivity_times_mean_free_path_along_worst_axis_1e-16_ohm_m2": 9.3}, "ground_state": {"method": "r²SCAN+rVV10", "program": "dft", "energy_above_hull_meV_per_atom": 98, "magnetic_order": "none"}, "notes_on_the_results": {"notes": ["The plasma frequency is 9.03 eV along a, 8.86 along b and 8.66 along c, with a root mean square of 8.85. On their own k-mesh, these sums have 0.49 states per eV and atom at the Fermi level.", "The resistivity times λ is 8.03 × 10⁻¹⁶ Ω m² along a, 8.89 along b and 9.30 along c, with a harmonic mean of 8.71.", "The remaining notes are on the crystal's structure and ground state.", "The crystal's relaxation began in space group Imm2 with 4 atoms in the primitive cell, and ended within 0.03 Å of the higher symmetry of space group Immm."]}, "run_times": {"this_property": ["r²SCAN+rVV10 single point with band energies (4 atoms, 432 k-points, bands at 123 k-points): 16 s on 4 vCPUs (Intel Xeon).", "r²SCAN+rVV10 single point with band energies, 10 runs (4 atoms, 432 k-points): from 9 s (bands at 320 k-points) to 28 s (bands at 2,112 k-points) on 16 vCPUs (AMD EPYC), summing to 2.6 min.", "BoltzTraP2, band interpolation and Boltzmann transport, 4 runs (4 atoms, 7 bands): from 16 s (123 irreducible k-points) to 52 s (2,189 irreducible k-points) on 4 vCPUs (AMD EPYC), summing to 1.8 min.", "BoltzTraP2, band interpolation and Boltzmann transport (4 atoms, 7 bands, 6,336 irreducible k-points): 2.1 min on 32 vCPUs (AMD EPYC).", "Together these used 2.0 vCPU-hours."]}}